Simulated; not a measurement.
{"material": "amorphous Al₀.₉Ga₀.₁O₁.₅ on InAlAs₂", "family": "amorphous insulators on silicon, germanium and other cubic channels", "design": {"channel": "InAlAs2", "host": "Al", "guest": "Ga", "share": 0.1, "nitrogen": 0}, "what": "one cell of amorphous Al₀.₉Ga₀.₁O₁.₅", "formula": "Al45Ga5O75", "method": "Quenched from the melt with the learned potential PET-MAD, which also gave the vibrations, and relaxed with its cell in r²SCAN (our DFT code). The gap with vibrations is from one snapshot, so its difference from the gap at rest is noisy. A gap is at Γ. It passes over one filled level for every 20 anions, and up to as many empty ones that are spread over fewer than ten atoms. Our DFT code is version 0.2.0, and VASP is version 6.6.1, in our patched build r10. PET-MAD gives forces in two ways, as the gradient of its energy and by a quicker direct prediction, which needn't agree with it. This cell was quenched with the gradient, and the glasses in the method's own check against measurements with the direct forces. The optical permittivity is from r²SCAN in VASP.", "check_against_measurements": {"summary": "This method failed its check, against internal photoemission from one group on 12 channels and photoemission from seven groups on silicon. Between channels, a change in the insulator's conduction edge over the channel's valence edge was 0.68 eV off (root mean square), where 0.5 was allowed and predicting no change gives 0.70. A change of insulator was 0.69 eV off for electrons, against 0.64, and 0.87 for holes, against 0.92. Without silica, both were about twice as far off as predicting no change. Against internal photoemission, the conduction edges of insulators other than silica lay 0.5 eV too low on silicon, on average, and 0.5 eV too high on germanium. Barriers for holes were 0.7 eV too high on average, and Al₂O₃'s and HfO₂'s on silicon 0.9 to 2.3 eV too high. Nine of the alloy channels weren't compared, SiGe among them. The channel's gap, which the barrier for electrons subtracts, is unchecked, as are the density, the permittivity and the bonds.", "properties": {}}, "caveats": ["By our own rule, a cell is partly crystallised if its cations' strongest Bragg peak is over half a perfect crystal's. Glassy ones have 0.15 to 0.4 of it, and some lie between.", "The hybrid's gaps of these glasses can miss those of real films by about 2 eV either way. Silica's is 9.9 eV against a measured 8.9 (Afanas'ev and Stesmans, 2000)."], "quench_ps": 13.8, "partly_crystallised": false, "density_g_cm3": 3.17, "optical_permittivity_zz": 2.741, "gap_ev": {"r2scan": 4.174, "hse06": 5.305, "dielectric_dependent_pbe0": 7.221, "dielectric_dependent_pbe0_with_vibrations": 6.944}, "cations": {"Al": {"anions_around": 4.489, "median_bond_angstrom": 1.808}, "Ga": {"anions_around": 4.8, "median_bond_angstrom": 1.913}}, "largest_force_left_ev_angstrom": 0.04, "structure_from_learned_potential": {"lattice_angstrom": [[11.288, 0.0, 0.0], [0.0, 11.288, 0.0], [0.0, 0.0, 11.288]], "sites_fractional": [["Al", 0.6379, 0.4611, 0.3362], ["O", 0.5374, 0.403, 0.6868], ["O", 0.4922, 0.9665, 0.4927], ["O", 0.9066, 0.0298, 0.2432], ["Al", 0.2541, 0.9203, 0.2352], ["Al", 0.021, 0.8038, 0.646], ["O", 0.154, 0.0934, 0.8381], ["Al", 0.4985, 0.1196, 0.8416], ["Al", 0.9313, 0.3451, 0.8893], ["Al", 0.0779, 0.3121, 0.6681], ["Al", 0.0384, 0.1082, 0.2867], ["O", 0.765, 0.3244, 0.6166], ["O", 0.978, 0.4032, 0.7475], ["O", 0.7378, 0.5565, 0.717], ["O", 0.6527, 0.9238, 0.6435], ["Al", 0.1494, 0.7349, 0.8792], ["Al", 0.3173, 0.9319, 0.7472], ["O", 0.3964, 0.4514, 0.0924], ["Al", 0.1336, 0.6968, 0.3875], ["Al", 0.6002, 0.6761, 0.4046], ["O", 0.6239, 0.2112, 0.8079], ["Al", 0.8995, 0.5311, 0.4048], ["O", 0.3534, 0.1739, 0.4351], ["O", 0.2824, 0.9055, 0.3943], ["O", 0.983, 0.8131, 0.1994], ["O", 0.789, 0.432, 0.345], ["O", 0.2166, 0.3223, 0.2913], ["Ga", 0.8952, 0.3107, 0.2981], ["O", 0.4311, 0.696, 0.4437], ["O", 0.1388, 0.5114, 0.1232], ["Ga", 0.2801, 0.4256, 0.6615], ["O", 0.0567, 0.6988, 0.0045], ["O", 0.003, 0.0036, 0.0075], ["Al", 0.8741, 0.7286, 0.2815], ["O", 0.2129, 0.8802, 0.8567], ["O", 0.5977, 0.2888, 0.0837], ["O", 0.2148, 0.5651, 0.4096], ["O", 0.7647, 0.8163, 0.2092], ["O", 0.7723, 0.1881, 0.0049], ["Al", 0.4343, 0.0539, 0.0955], ["Al", 0.9619, 0.0796, 0.5278], ["O", 0.9868, 0.6572, 0.3671], ["O", 0.621, 0.5956, 0.2553], ["Al", 0.1703, 0.9355, 0.5018], ["Al", 0.6773, 0.3026, 0.9401], ["Al", 0.5671, 0.7905, 0.7155], ["Ga", 0.8961, 0.9234, 0.1198], ["Al", 0.4683, 0.3829, 0.8304], ["Al", 0.3474, 0.5768, 0.4905], ["Al", 0.6903, 0.68, 0.1291], ["O", 0.7746, 0.6853, 0.4147], ["O", 0.2993, 0.085, 0.9981], ["O", 0.1454, 0.3915, 0.5548], ["O", 0.0059, 0.4253, 0.3575], ["O", 0.8611, 0.7908, 0.6495], ["O", 0.7221, 0.6279, 0.988], ["Al", 0.3737, 0.6373, 0.7853], ["O", 0.1139, 0.7874, 0.5161], ["O", 0.5818, 0.4314, 0.9163], ["Al", 0.4674, 0.3353, 0.1587], ["Al", 0.1683, 0.9941, 0.9695], ["O", 0.5977, 0.5227, 0.4778], ["O", 0.5344, 0.6263, 0.7725], ["O", 0.521, 0.3551, 0.3163], ["O", 0.4079, 0.2447, 0.8708], ["Al", 0.7783, 0.9005, 0.7345], ["Al", 0.0157, 0.0811, 0.761], ["O", 0.6685, 0.8349, 0.834], ["Al", 0.6536, 0.9813, 0.4994], ["Al", 0.6237, 0.905, 0.2247], ["O", 0.1885, 0.0727, 0.2443], ["O", 0.4092, 0.802, 0.7407], ["O", 0.5341, 0.2027, 0.5572], ["O", 0.8861, 0.545, 0.5599], ["Al", 0.5921, 0.5475, 0.6393], ["O", 0.4276, 0.0508, 0.7251], ["Al", 0.6865, 0.5397, 0.8734], ["O", 0.2134, 0.2962, 0.7456], ["Al", 0.6301, 0.2755, 0.6605], ["Al", 0.1019, 0.3521, 0.1173], ["O", 0.0089, 0.1802, 0.6367], ["Ga", 0.2702, 0.4926, 0.0056], ["Ga", 0.9798, 0.5648, 0.0761], ["O", 0.0687, 0.0233, 0.4259], ["O", 0.3131, 0.5921, 0.6425], ["Al", 0.8432, 0.4418, 0.6733], ["O", 0.072, 0.7123, 0.7529], ["Al", 0.4055, 0.0763, 0.5623], ["Al", 0.6858, 0.1709, 0.1358], ["O", 0.0327, 0.9626, 0.6412], ["Al", 0.1555, 0.417, 0.3992], ["O", 0.3739, 0.4178, 0.5114], ["Al", 0.4537, 0.2967, 0.4515], ["O", 0.8706, 0.0084, 0.7945], ["O", 0.5982, 0.0448, 0.1458], ["O", 0.0135, 0.2449, 0.1933], ["O", 0.9714, 0.4092, 0.0243], ["Al", 0.6354, 0.9019, 0.9749], ["O", 0.8592, 0.6079, 0.1761], ["O", 0.6289, 0.7054, 0.5876], ["Al", 0.7892, 0.6726, 0.5766], ["O", 0.3457, 0.4723, 0.8207], ["O", 0.7863, 0.3993, 0.8734], ["O", 0.4017, 0.1938, 0.1806], ["O", 0.5191, 0.011, 0.949], ["Al", 0.2502, 0.2134, 0.8928], ["O", 0.2704, 0.9892, 0.6064], ["O", 0.2748, 0.6465, 0.9157], ["O", 0.1929, 0.8924, 0.0887], ["Al", 0.4297, 0.8548, 0.3983], ["O", 0.9554, 0.1953, 0.8692], ["O", 0.7575, 0.2138, 0.2649], ["Al", 0.8713, 0.0781, 0.9418], ["O", 0.4045, 0.945, 0.2076], ["O", 0.9362, 0.1849, 0.4003], ["O", 0.5675, 0.8139, 0.3384], ["O", 0.6784, 0.0001, 0.3472], ["Al", 0.1131, 0.7697, 0.132], ["O", 0.8085, 0.0416, 0.5109], ["Al", 0.806, 0.089, 0.3512], ["Al", 0.2888, 0.1842, 0.2886], ["O", 0.7807, 0.9581, 0.0079], ["O", 0.5917, 0.8081, 0.0901], ["O", 0.1989, 0.7569, 0.2595], ["O", 0.1982, 0.3256, 0.9945]]}, "structure_after_r2scan": {"lattice_angstrom": [[11.534, -0.038, 0.173], [-0.038, 11.399, 0.073], [0.173, 0.073, 11.012]], "sites_fractional": [["Al", 0.6376, 0.4621, 0.3339], ["O", 0.5415, 0.4006, 0.6823], ["O", 0.4944, 0.981, 0.4729], ["O", 0.9173, 0.0306, 0.2359], ["Al", 0.2443, 0.9268, 0.2437], ["Al", 0.0174, 0.8059, 0.6562], ["O", 0.1565, 0.1005, 0.8414], ["Al", 0.4956, 0.1206, 0.8407], ["Al", 0.9339, 0.3436, 0.8949], ["Al", 0.0743, 0.3129, 0.6689], ["Al", 0.0408, 0.1096, 0.2887], ["O", 0.7655, 0.3189, 0.6132], ["O", 0.9667, 0.4007, 0.7422], ["O", 0.7361, 0.539, 0.7286], ["O", 0.6461, 0.9153, 0.6325], ["Al", 0.1532, 0.7344, 0.8813], ["Al", 0.3253, 0.9307, 0.7448], ["O", 0.4038, 0.4492, 0.0902], ["Al", 0.126, 0.7019, 0.4001], ["Al", 0.5944, 0.6775, 0.4042], ["O", 0.6235, 0.2075, 0.807], ["Al", 0.8972, 0.5342, 0.3762], ["O", 0.3495, 0.1863, 0.441], ["O", 0.2801, 0.911, 0.4021], ["O", 0.976, 0.8172, 0.1972], ["O", 0.7851, 0.4261, 0.3369], ["O", 0.2118, 0.3262, 0.287], ["Ga", 0.8935, 0.3072, 0.2973], ["O", 0.4305, 0.6998, 0.4418], ["O", 0.1549, 0.5056, 0.1298], ["Ga", 0.2723, 0.4317, 0.6649], ["O", 0.0677, 0.6962, 0.0153], ["O", 0.9979, 0.9956, 0.9838], ["Al", 0.8722, 0.7288, 0.2755], ["O", 0.2166, 0.88, 0.8556], ["O", 0.5963, 0.2818, 0.089], ["O", 0.2094, 0.5713, 0.4094], ["O", 0.7621, 0.7978, 0.1905], ["O", 0.7628, 0.1773, 0.0073], ["Al", 0.4346, 0.0508, 0.1012], ["Al", 0.9585, 0.0799, 0.5351], ["O", 0.9806, 0.6719, 0.3832], ["O", 0.6147, 0.5956, 0.2521], ["Al", 0.1686, 0.9409, 0.5137], ["Al", 0.6745, 0.2923, 0.9421], ["Al", 0.5676, 0.783, 0.7115], ["Ga", 0.901, 0.9258, 0.1089], ["Al", 0.4712, 0.3856, 0.8283], ["Al", 0.3406, 0.5847, 0.4896], ["Al", 0.6664, 0.6854, 0.1244], ["O", 0.7677, 0.6904, 0.3986], ["O", 0.3069, 0.08, 0.9942], ["O", 0.1432, 0.3921, 0.5522], ["O", 0.0047, 0.4262, 0.3513], ["O", 0.8617, 0.7945, 0.6405], ["O", 0.7211, 0.621, 0.9971], ["Al", 0.3713, 0.6389, 0.7796], ["O", 0.1177, 0.7913, 0.5299], ["O", 0.5861, 0.4233, 0.9135], ["Al", 0.4681, 0.3333, 0.1603], ["Al", 0.173, 0.9956, 0.9644], ["O", 0.5983, 0.5241, 0.4767], ["O", 0.5245, 0.6261, 0.7594], ["O", 0.5204, 0.3579, 0.3172], ["O", 0.4073, 0.2464, 0.8598], ["Al", 0.7728, 0.9044, 0.7204], ["Al", 0.0187, 0.0805, 0.7705], ["O", 0.6672, 0.8344, 0.8286], ["Al", 0.6509, 0.9766, 0.4888], ["Al", 0.6383, 0.9003, 0.2193], ["O", 0.1901, 0.0807, 0.2507], ["O", 0.4117, 0.8027, 0.736], ["O", 0.5304, 0.2076, 0.5556], ["O", 0.8703, 0.5438, 0.5424], ["Al", 0.6007, 0.5446, 0.6419], ["O", 0.4346, 0.0469, 0.7227], ["Al", 0.7039, 0.5205, 0.8888], ["O", 0.2028, 0.3073, 0.7536], ["Al", 0.6299, 0.274, 0.6564], ["Al", 0.1171, 0.348, 0.1287], ["O", 0.0146, 0.1779, 0.6397], ["Ga", 0.2793, 0.489, 0.0047], ["Ga", 0.0043, 0.5566, 0.0862], ["O", 0.0643, 0.0194, 0.4315], ["O", 0.2956, 0.5976, 0.6446], ["Al", 0.8403, 0.44, 0.6596], ["O", 0.0595, 0.7148, 0.768], ["Al", 0.4083, 0.081, 0.5585], ["Al", 0.6795, 0.1651, 0.1451], ["O", 0.0366, 0.9624, 0.6542], ["Al", 0.15, 0.425, 0.3953], ["O", 0.3708, 0.4276, 0.5147], ["Al", 0.4509, 0.3065, 0.4583], ["O", 0.8568, 0.015, 0.7845], ["O", 0.5892, 0.0425, 0.1627], ["O", 0.0162, 0.2438, 0.1936], ["O", 0.9938, 0.4094, 0.0209], ["Al", 0.6344, 0.9049, 0.9674], ["O", 0.8928, 0.5884, 0.2018], ["O", 0.6416, 0.7004, 0.5862], ["Al", 0.7962, 0.681, 0.5559], ["O", 0.3498, 0.4725, 0.8222], ["O", 0.7914, 0.3905, 0.9045], ["O", 0.4002, 0.1927, 0.1832], ["O", 0.5247, 0.0166, 0.953], ["Al", 0.2537, 0.2155, 0.8932], ["O", 0.2731, 0.9974, 0.6101], ["O", 0.2754, 0.6469, 0.9133], ["O", 0.1817, 0.9054, 0.0958], ["Al", 0.4274, 0.8678, 0.3778], ["O", 0.952, 0.1941, 0.8727], ["O", 0.7599, 0.2043, 0.2694], ["Al", 0.8595, 0.0772, 0.9349], ["O", 0.3943, 0.9382, 0.2122], ["O", 0.9378, 0.1827, 0.4023], ["O", 0.5674, 0.8166, 0.3342], ["O", 0.7065, 0.9788, 0.3399], ["Al", 0.1093, 0.7785, 0.1386], ["O", 0.8075, 0.0406, 0.5158], ["Al", 0.8174, 0.0825, 0.3508], ["Al", 0.2867, 0.1913, 0.2939], ["O", 0.7751, 0.9569, 0.0113], ["O", 0.5832, 0.8137, 0.0856], ["O", 0.1881, 0.7679, 0.2686], ["O", 0.2133, 0.3202, 0.0046]]}, "run_times": ["r²SCAN and HSE06 on the channel's crystal in our DFT code (8 atoms): 322 s on 16 vCPUs (Intel Xeon).", "melt and quench of the insulator on the channel with PET-MAD, 10 runs (270 atoms): 1,144 to 2,047 s each on 16 vCPUs (AMD EPYC).", "r²SCAN relaxation of the stack in our DFT code, 10 runs (270 atoms): 190 to 489 s each on 16 vCPUs (AMD EPYC, Intel Xeon).", "melt, quench and vibrations of the glass with PET-MAD, on its energy's gradient, 6 runs (125 atoms): 6,760 to 6,919 s each on 4 vCPUs (AMD EPYC).", "r²SCAN relaxation of the glass in our DFT code, 6 runs (125 atoms): 109 to 301 s each on 16 vCPUs (AMD EPYC).", "levels of the glass in our DFT code, once with HSE06 and twice with dielectric-dependent PBE0, 6 runs (125 atoms): 171 to 451 s each on 16 vCPUs (AMD EPYC, Intel Xeon)."]}